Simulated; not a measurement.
{"formula": "HfTaNb14", "space_group": "Cmmm", "property": "Bader charges", "method": {"name": "r²SCAN, with Bader's analysis of the density", "program": "our DFT code", "known_error": "In our tests on over 100 crystals, our DFT code's and VASP's mean charges of an element differed by 0.01 e in the median, and by about 0.3 e at most, in perchlorates, where our DFT code's match a calculation with all the electrons."}, "notes": ["Sites are numbered by element in the order of the structure's list, and are given only where an element's atoms differ by 0.05 e or more.", "A Bader charge is not an oxidation state: in a salt it's usually smaller, and in an alloy it also counts how the atoms share the space.", "Our own script averages the atoms' charges, and gives any maximum of the density on a bond between two like atoms of a non-metal or metalloid to those atoms.", "Electrons between the atoms, as in an electride, count as an atom's unless the density has a maximum there.", "The values leave out spin–orbit coupling."], "structure": {"cell": {"a": 6.638, "b": 9.464, "c": 9.291}, "sites": [["Hf", "2a", 0, 0, 0], ["Ta", "2b", 0.5, 0, 0], ["Nb", "2c", 0.5, 0, 0.5], ["Nb", "2d", 0, 0, 0.5], ["Nb", "4e", 0.25, 0.25, 0], ["Nb", "4f", 0.25, 0.25, 0.5], ["Nb", "8n", 0, 0.249, 0.2469], ["Nb", "8o", 0.2536, 0, 0.2584]], "relaxed_in": "r²SCAN", "starting_structure": "a calculated one from the Alexandria database"}, "values": {"mean_charges_e": {"Hf": 0.76, "Ta": -0.27, "Nb": -0.03}, "charges_of_unlike_sites_e": {"Nb1": -0.04, "Nb2": -0.04, "Nb3": -0.14, "Nb4": 0.03, "Nb5": -0.01, "Nb6": -0.04}, "mean_basin_volumes_Å3": {"Hf": 16.2, "Ta": 20.2, "Nb": 18.3}}, "ground_state": {"method": "r²SCAN", "program": "our DFT code", "energy_above_hull_meV_per_atom": 19, "magnetic_order": "none"}, "run_times": {"this_property": ["Our DFT code, r²SCAN single point with Bader charges (16 atoms, 768 k-points): 43 s on 16 vCPUs (AMD EPYC)."]}}